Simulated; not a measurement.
{"formula": "HfPd2Ga2", "space_group": "Pmmn", "property": "relaxed structure and formation energy", "method": {"name": "r²SCAN", "program": "dft", "known_error": "On alloys and other crystals with few anions or none in our tests, it missed measured formation enthalpies by 0.05 eV per atom and volumes by 1.5% on average. Its competing phases and elements may have used any of our builds. Put on one zero, their energies agreed within 0.13 meV per atom in nine of ten, but about one magnetic run in fifty ended in another state."}, "notes": ["A learned potential took the relaxation's first steps, and DFT finished it. No distortion of lower symmetry was looked for, except any that an order of spins or orbitals brings, so the crystal may be unstable against one.", "The values with spin–orbit coupling rest on a further run, with no atom moved. All the others leave it out.", "The hull is built from a list of measured and predicted phases of these elements, in the same method. Most of those were relaxed by a learned potential and then loosely by DFT, which in a few left the potential's cell as it was.", "In our tests the cohesive energies of 22 transition metals missed by 0.4 eV per atom on average, and a compound carries its elements' errors in proportion.", "The states at the Fermi level are averaged over about 0.1 eV.", "A label such as Pd1 counts that element's sites, in the structure's order.", "The formation energy is relative to hcp Hf, fcc Pd (ferromagnetic in r²SCAN, unlike the real metal; the moments lower that metal by about 10 meV per Pd atom) and α-Ga.", "Our list of phases has no other structure of this formula, so none was compared."], "values": {"formation_energy_eV_per_atom": -0.609, "energy_above_hull_meV_per_atom": 103, "cohesive_energy_eV_per_atom": 4.66, "band_gap_eV": 0.0, "states_at_fermi_level_per_eV_per_atom": 0.42, "unenhanced_sommerfeld_coefficient_mJ_per_K2_per_mol_of_atoms": 0.99, "density_g_per_cm3": 10.85, "volume_Å3_per_atom": 16.25, "magnetic_order": "none", "formation_energy_with_spin_orbit_eV_per_atom": -0.607, "band_gap_with_spin_orbit_eV": 0.0, "states_at_fermi_level_with_spin_orbit_per_eV_per_atom": 0.42, "dimensions_of_bonding": 3, "is_polar": false, "nearest_neighbours_Å": {"Pd–Ga": 2.52, "Hf–Pd": 2.9}, "neighbours": {"Hf": "6 Pd (2 at 2.90 and 4 at 2.99 Å), 6 Ga (4 at 2.98 and 2 at 3.03 Å) and 2 Hf at 3.11 Å", "Pd1": "5 Ga (1 at 2.52, 2 at 2.58 and 2 at 2.63 Å), 4 Hf at 2.99 Å and 2 Pd at 3.11 Å", "Pd2": "4 Ga (2 at 2.53 and 2 at 2.62 Å), 6 Pd (4 at 2.85 and 2 at 3.11 Å) and 2 Hf at 2.90 Å [anticuboctahedron]", "Ga1": "5 Pd (1 at 2.52, 2 at 2.53 and 2 at 2.62 Å), 4 Hf at 2.98 Å and 2 Ga at 3.11 Å", "Ga2": "4 Pd (2 at 2.58 and 2 at 2.63 Å), 6 Ga (4 at 2.82 and 2 at 3.11 Å) and 2 Hf at 3.03 Å [anticuboctahedron]"}, "lowest_mixture_of_other_formulas": [{"formula": "HfPdGa", "space_group": "P-62c", "share_of_atoms": 0.6, "formation_energy_eV_per_atom": -0.749, "structure_is_from": "the Materials Project"}, {"formula": "PdGa", "space_group": "P2_13", "share_of_atoms": 0.4, "formation_energy_eV_per_atom": -0.656, "structure_is_from": "the Materials Project"}], "energy_above_that_mixture_meV_per_atom": 103}, "structure": {"origin_choice": 2, "cell": {"a": 3.109, "b": 4.43, "c": 11.797}, "sites": [["Hf", "2a", 0.25, 0.25, 0.2455], ["Pd", "2a", 0.25, 0.25, 0.646], ["Pd", "2b", 0.25, 0.75, 0.9622], ["Ga", "2a", 0.25, 0.25, 0.8593], ["Ga", "2b", 0.25, 0.75, 0.5338]], "relaxed_in": "r²SCAN", "before_relaxation": {"source": "a calculated one from the Alexandria database", "space_group": "Pmmn", "origin_choice": 2, "cell": {"a": 3.074, "b": 4.52, "c": 11.949}, "sites": [["Hf", "2a", 0.25, 0.25, 0.2479], ["Pd", "2a", 0.25, 0.25, 0.6471], ["Pd", "2b", 0.25, 0.75, 0.9589], ["Ga", "2a", 0.25, 0.25, 0.8598], ["Ga", "2b", 0.25, 0.75, 0.536]]}}, "notes_on_the_results": {"notes": ["No lower state came from starting with parallel or opposed spins."]}, "run_times": {"relaxation_and_ground_state": ["The learned potential PET-MAD, first guess at the structure, which DFT may not use (10 atoms): 14 s on 4 vCPUs (AMD EPYC).", "r²SCAN single point, 7 runs (10 atoms): from 14 s (192 k-points, light settings) to 41 s (192 k-points, spin-polarised, light settings) on 4 vCPUs (Intel Xeon), summing to 3.3 min.", "r²SCAN single point, 4 runs (20 atoms, 96 k-points, spin-polarised, light settings): 14 to 36 s each on 16 vCPUs, summing to 96 s.", "r²SCAN relaxation, 2 runs (10 atoms): 10 s (252 k-points, 5 steps) and 12 s (528 k-points, 4 steps) on 16 vCPUs (Intel Xeon).", "r²SCAN single point with band energies (10 atoms, 300 k-points, bands at 242 k-points): 14 s on 16 vCPUs (Intel Xeon).", "r²SCAN single point with density of states (10 atoms, 120 k-points, 960-point k-mesh for the density of states): 12 s on 16 vCPUs (Intel Xeon).", "r²SCAN+SOC single point with density of states (10 atoms, 120 k-points, 960-point k-mesh for the density of states): 66 s on 16 vCPUs (Intel Xeon).", "Together these used 70 vCPU-minutes."]}}